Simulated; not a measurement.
{"formula": "Rb2PtI4Cl2", "space_group": "C2/m", "property": "Bader charges", "method": {"name": "r²SCAN+rVV10, with Bader's analysis of the density", "program": "our DFT code", "known_error": "In our tests on over 100 crystals, our DFT code's and VASP's mean charges of an element differed by 0.01 e in the median, and by about 0.3 e at most, in perchlorates, where our DFT code's match a calculation with all the electrons."}, "notes": ["A Bader charge is not an oxidation state: in a salt it's usually smaller, and in an alloy it also counts how the atoms share the space.", "Our own script averages the atoms' charges, and gives any maximum of the density on a bond between two like atoms of a non-metal or metalloid to those atoms.", "The values leave out spin–orbit coupling."], "caution": "The crystal's structure or ground state is in some doubt; see the notes after the results.", "values": {"mean_charges_e": {"Rb": 0.84, "Pt": 0.46, "I": -0.28, "Cl": -0.51}, "mean_basin_volumes_Å3": {"Rb": 28.4, "Pt": 17.1, "I": 44.4, "Cl": 30.9}}, "structure": {"cell": {"a": 12.962, "b": 7.754, "c": 7.928, "beta": 128.07}, "sites": [["Rb", "4i", 0.2481, 0, 0.7875], ["Pt", "2a", 0, 0, 0], ["I", "8j", 0.0266, 0.2435, 0.2656], ["Cl", "4i", 0.2278, 0, 0.1881]], "relaxed_in": "r²SCAN+rVV10", "starting_structure": "a calculated one from the Alexandria database"}, "ground_state": {"method": "r²SCAN+rVV10", "program": "our DFT code", "energy_above_hull_meV_per_atom": 17, "magnetic_order": "none"}, "notes_on_the_results": {"notes": ["The remaining notes are on the crystal's structure and ground state.", "In our tests on compounds of Rh, Ir, Pd, Pt or Au with oxygen or a halogen, so narrow a gap in r²SCAN+rVV10 was typically 45 to 65% narrower than HSE06's, which may itself be too wide."]}, "run_times": {"this_property": ["Our DFT code, r²SCAN+rVV10 single point with Bader charges (9 atoms, 5×5×5 k-mesh): 43 s on 4 vCPUs (Intel Xeon)."]}}